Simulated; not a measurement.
{"formula": "YMgTl", "space_group": "P-62m", "property": "Seebeck coefficient against doping and temperature", "of": {"carriers": "holes"}, "method": {"name": "Boltzmann equation at a constant relaxation time, on HSE06's bands with spin–orbit coupling, as our own script fitted them to its levels and r²SCAN's", "program": "The DFT code and BoltzTraP2 26.3.1", "known_error": "In our tests on five undoped semimetals at 300 K, it had the wrong sign in two, and missed the measured coefficients by 8 to 79 μV/K, while it gave another, Fe₂VAl, a false gap of about 1 eV. In later tests with the DFT code on ScAs and WSi₂, whose bands overlap by over 1 eV, it had the right signs, and missed their small coefficients by up to 7 μV/K. Our only test on a doped crystal whose bands overlap by over 0.1 eV in r²SCAN was Cu₃SbSe₄, which is really a semiconductor, and there it missed measured coefficients by up to 370 μV/K."}, "notes": ["BoltzTraP2 interpolated the bands from 625 k-points that symmetry leaves distinct, and misses further points near the edges by about 2 meV.", "Each mass is that of one parabolic band with as many holes and the same conductivity or Seebeck coefficient. Those are of the holes alone, and count the undoped crystal's own among them.", "The values without an axis are for grains of all orientations side by side.", "While one sign of carrier conducts, the coefficient depends on how the relaxation time changes with energy, and not on its length. The second set of values has scattering in proportion to the density of states, which in doped crystals missed measurements by more, nearly always falling short, and sometimes had the wrong sign. Among undoped semimetals it had the measured sign in CoSi, NbP, NbAs, TaAs and ScAs, but on r²SCAN's bands not in Fe₂VAl.", "Doping only moves the Fermi level in the static crystal's bands, which is crude at 10²¹ per cm³. Phonon drag and polarons are left out, and whether the crystal can be so doped or so heated isn't calculated."], "caution": "Some of these results are doubtful; see the notes after them.", "structure": {"cell": {"a": 7.539, "c": 4.63}, "sites": [["Y", "3f", 0.429, 0, 0], ["Mg", "3g", 0.7571, 0, 0.5], ["Tl", "1a", 0, 0, 0], ["Tl", "2d", "1/3", "2/3", 0.5]], "relaxed_in": "r²SCAN", "starting_structure": "a measured one from the Crystallography Open Database"}, "values": {"net_doping_per_cm3": [1e+18, 1e+19, 1e+20, 1e+21], "seebeck_coefficient_microvolt_per_K": {"300 K": [-26, -26, -22, 23], "600 K": [-35, -34, -24, 43], "900 K": [-31, -30, -19, 54]}, "seebeck_coefficient_with_scattering_by_density_of_states_microvolt_per_K": {"300 K": [-5, -6, -9, 2], "600 K": [0, -1, -3, 7], "900 K": [8, 8, 6, 5]}, "seebeck_coefficient_by_axis_microvolt_per_K": {"a": {"300 K": [-15, -15, -13, 28], "600 K": [-25, -24, -15, 48], "900 K": [-28, -26, -15, 60]}, "c": {"300 K": [-34, -34, -29, 20], "600 K": [-43, -42, -31, 38], "900 K": [-34, -33, -23, 49]}}, "conductivity_over_relaxation_time_1e18_per_ohm_m_s": {"300 K": [32, 32, 28, 51], "600 K": [34, 33, 31, 50], "900 K": [37, 37, 36, 50]}, "conductivity_over_relaxation_time_by_axis_1e18_per_ohm_m_s": {"a": {"300 K": [21, 21, 20, 34], "600 K": [22, 22, 21, 34], "900 K": [24, 24, 24, 35]}, "c": {"300 K": [54, 53, 46, 84], "600 K": [57, 57, 52, 82], "900 K": [63, 63, 61, 81]}}, "undoped_seebeck_coefficient_microvolt_per_K": {"300 K": -26, "600 K": -35, "900 K": -31}, "undoped_seebeck_coefficient_with_scattering_by_density_of_states_microvolt_per_K": {"300 K": -5, "600 K": 0, "900 K": 8}, "undoped_seebeck_coefficient_by_axis_microvolt_per_K": {"a": {"300 K": -15, "600 K": -25, "900 K": -28}, "c": {"300 K": -34, "600 K": -43, "900 K": -34}}, "undoped_conductivity_over_relaxation_time_1e18_per_ohm_m_s": {"300 K": 32, "600 K": 34, "900 K": 37}, "undoped_conductivity_over_relaxation_time_by_axis_1e18_per_ohm_m_s": {"a": {"300 K": 21, "600 K": 22, "900 K": 24}, "c": {"300 K": 54, "600 K": 57, "900 K": 63}}, "undoped_carriers_of_each_sign_per_cm3": {"300 K": 1.6e+20, "600 K": 2e+20, "900 K": 2.7e+20}, "fermi_level_below_the_valence_band_top_eV": {"300 K": [0.53, 0.53, 0.56, 0.82], "600 K": [0.54, 0.54, 0.57, 0.81], "900 K": [0.56, 0.56, 0.58, 0.8]}, "conductivity_mass_in_electron_masses": {"300 K": [0.38, 0.39, 0.41, 0.55], "600 K": [0.4, 0.4, 0.42, 0.57], "900 K": [0.44, 0.44, 0.45, 0.6]}, "seebeck_mass_in_electron_masses": {"300 K": [0.29, 0.3, 0.43, 0.78], "600 K": [0.42, 0.43, 0.51, 0.78], "900 K": [0.53, 0.53, 0.58, 0.8]}, "highest_power_factor_over_relaxation_time_1e10_W_per_m_K2_s": {"300 K": 3.8, "600 K": 9.2, "900 K": 15}, "doping_at_that_power_factor_per_cm3": {"300 K": 5e+20, "600 K": 1e+21, "900 K": 1e+21}, "seebeck_coefficient_at_that_power_factor_microvolt_per_K": {"300 K": 34, "600 K": 43, "900 K": 54}, "overlap_of_these_bands_eV": 0.65}, "ground_state": {"method": "r²SCAN", "program": "dft", "energy_above_hull_meV_per_atom": 0, "magnetic_order": "none"}, "notes_on_the_results": {"notes": ["The bands are r²SCAN's, corrected by a fit to HSE06's own levels at 39 k-points. Near the edges the fit misses a point that is left out of it by about 8 meV, on average.", "The bands have an overlap of 0.65 eV, against an overlap of 0.55 eV in r²SCAN with spin–orbit coupling. A narrow gap or an overlap can change much with the method, and these results with it.", "Within 0.3 eV of their top, the valence bands have maxima at Γ (one valley).", "If the real crystal has a gap, even HSE06 may leave it too narrow or closed, since the structure was relaxed without one, which can move the bonds that set it.", "The undoped crystal's own electrons and holes change the coefficient by 10 μV/K or more up to 10²⁰ per cm³ at 300 K, up to 10²⁰ at 600 K and up to 10²¹ at 900 K, and the second set's often at heavier doping and lower temperature too. Those values, of which some even have their sign reversed, hang on the overlap, and on giving electrons and holes the same relaxation time.", "The undoped values hang on the overlap, and the coefficient above all on the assumption that electrons and holes have the same relaxation time. At 900 K the two sets disagree even in its sign, so the bands alone don't settle it.", "The highest power factor is sought among the dopings of 10¹⁷ to 10²¹ per cm³ that give the coefficient the carriers' own sign, and leave the Fermi level within 0.5 eV of the overlap. At 600 and 900 K it is still rising at one of those limits. At 300, 600 and 900 K its coefficient is under 100 μV/K in size, so the carriers' own conduction of heat would leave a poor thermoelectric."]}, "run_times": {"this_property": ["r²SCAN+SOC single point with band energies, 9 runs (9 atoms, 324 k-points): from 16 s (bands at 9 k-points) to 46 s (bands at 125 k-points) on 16 vCPUs (AMD EPYC), summing to 4.3 min.", "Gaussian-process model of a hybrid's correction to the bands, 3 runs: 4 to 6 s each on 4 vCPUs (Intel Xeon), summing to 15 s.", "HSE06+SOC single point with band energies, 2 runs (9 atoms, 36 k-points, light settings): 3.3 min (bands at 12 k-points) and 5.5 min (bands at 18 k-points) on 16 vCPUs (AMD EPYC).", "BoltzTraP2, band interpolation and Boltzmann transport (9 atoms, 26 bands, 625 irreducible k-points): 27 s on 4 vCPUs (Intel Xeon).", "BoltzTraP2, band interpolation and search for valleys (9 atoms, 26 bands, 625 irreducible k-points): 15 s on 4 vCPUs (Intel Xeon).", "Together these used 3.6 vCPU-hours."]}}